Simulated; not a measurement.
{"material": "amorphous GeSiO₄ on Si", "family": "amorphous insulators on silicon, germanium and other cubic channels", "design": {"channel": "Si", "host": "Ge", "guest": "Si", "share": 0.5, "nitrogen": 0}, "what": "one cell of amorphous GeSiO₄", "formula": "Ge19O76Si19", "method": "Quenched from the melt with the learned potential PET-MAD, which also gave the vibrations, and relaxed with its cell in r²SCAN (our DFT code). The gap with vibrations is from one snapshot, so its difference from the gap at rest is noisy. A gap is at Γ. It passes over one filled level for every 20 anions, and up to as many empty ones that are spread over fewer than ten atoms. The optical permittivity is from r²SCAN in VASP.", "check_against_measurements": {"summary": "This method failed its check, against internal photoemission from one group on 12 channels and photoemission from seven groups on silicon. Between channels, a change in the insulator's conduction edge over the channel's valence edge was 0.68 eV off (root mean square), where 0.5 was allowed and predicting no change gives 0.70. A change of insulator was 0.69 eV off for electrons, against 0.64, and 0.87 for holes, against 0.92. Without silica, both were about twice as far off as predicting no change. Against internal photoemission, the conduction edges of insulators other than silica lay 0.5 eV too low on silicon, on average, and 0.5 eV too high on germanium. Barriers for holes were 0.7 eV too high on average, and Al₂O₃'s and HfO₂'s on silicon 0.9 to 2.3 eV too high. Nine of the alloy channels weren't compared, SiGe among them. The channel's gap, which the barrier for electrons subtracts, is unchecked, as are the density, the permittivity and the bonds.", "properties": {}}, "caveats": ["By our own rule, a cell is partly crystallised if its cations' strongest Bragg peak is over half a perfect crystal's. Glassy ones have 0.15 to 0.4 of it, and some lie between.", "The hybrid's gaps of these glasses can miss those of real films by about 2 eV either way. Silica's is 9.9 eV against a measured 8.9 (Afanas'ev and Stesmans, 2000)."], "quench_ps": 13.8, "partly_crystallised": false, "density_g_cm3": 3.048, "optical_permittivity_zz": 2.398, "gap_ev": {"r2scan": 4.102, "hse06": 5.345, "dielectric_dependent_pbe0": 7.94, "dielectric_dependent_pbe0_with_vibrations": 7.776}, "cations": {"Ge": {"anions_around": 4.0, "median_bond_angstrom": 1.749}, "Si": {"anions_around": 4.0, "median_bond_angstrom": 1.624}}, "largest_force_left_ev_angstrom": 0.022, "structure_from_learned_potential": {"lattice_angstrom": [[11.974, 0.0, 0.0], [0.0, 11.974, 0.0], [0.0, 0.0, 11.974]], "sites_fractional": [["O", 0.6715, 0.3275, 0.9048], ["Ge", 0.1621, 0.2512, 0.8871], ["O", 0.7313, 0.0951, 0.1644], ["O", 0.2876, 0.2459, 0.4178], ["Ge", 0.7216, 0.1866, 0.8871], ["O", 0.8347, 0.1772, 0.9798], ["O", 0.0377, 0.2338, 0.8034], ["O", 0.7322, 0.8462, 0.1882], ["Si", 0.1939, 0.5888, 0.2759], ["O", 0.0743, 0.6406, 0.2438], ["O", 0.1282, 0.2504, 0.0248], ["Ge", 0.382, 0.3579, 0.4358], ["O", 0.1736, 0.9791, 0.6165], ["Si", 0.3914, 0.7273, 0.221], ["O", 0.7958, 0.0583, 0.5252], ["O", 0.6753, 0.8575, 0.4062], ["Ge", 0.3028, 0.9662, 0.235], ["Si", 0.2976, 0.2231, 0.7424], ["O", 0.5174, 0.9742, 0.7159], ["Si", 0.8107, 0.8228, 0.0805], ["O", 0.3687, 0.0491, 0.5338], ["O", 0.2279, 0.0516, 0.1416], ["O", 0.1758, 0.5158, 0.3879], ["O", 0.8694, 0.7255, 0.8258], ["O", 0.9279, 0.4427, 0.4193], ["Si", 0.3599, 0.8223, 0.8714], ["O", 0.4101, 0.4057, 0.0875], ["O", 0.1265, 0.7937, 0.7256], ["Si", 0.1147, 0.6686, 0.6811], ["O", 0.4236, 0.2003, 0.6997], ["O", 0.4197, 0.4174, 0.3088], ["Si", 0.5573, 0.7873, 0.4119], ["O", 0.1991, 0.6382, 0.5782], ["O", 0.3843, 0.6997, 0.8091], ["O", 0.7765, 0.3027, 0.2016], ["O", 0.7423, 0.6843, 0.6507], ["O", 0.5838, 0.0939, 0.5373], ["Ge", 0.8514, 0.0747, 0.082], ["Si", 0.2063, 0.5165, 0.5195], ["O", 0.8807, 0.9844, 0.3041], ["O", 0.141, 0.2599, 0.2354], ["Si", 0.3366, 0.5202, 0.0885], ["Si", 0.9039, 0.9955, 0.5756], ["O", 0.2579, 0.7702, 0.9505], ["Ge", 0.9926, 0.7571, 0.2432], ["Ge", 0.5776, 0.9402, 0.8435], ["O", 0.5624, 0.2436, 0.2032], ["O", 0.4077, 0.6323, 0.1241], ["O", 0.7373, 0.7324, 0.0132], ["O", 0.8, 0.4662, 0.0294], ["O", 0.8667, 0.4065, 0.8359], ["Ge", 0.5036, 0.3773, 0.1953], ["O", 0.8218, 0.5284, 0.2522], ["O", 0.2901, 0.681, 0.3001], ["Si", 0.6901, 0.2029, 0.2354], ["Ge", 0.1202, 0.1537, 0.1361], ["O", 0.1538, 0.5949, 0.7899], ["O", 0.5054, 0.7425, 0.2941], ["O", 0.0979, 0.0033, 0.8042], ["Ge", 0.1512, 0.2136, 0.3727], ["Ge", 0.2641, 0.6391, 0.8757], ["O", 0.1104, 0.4449, 0.5826], ["Ge", 0.7897, 0.8667, 0.3188], ["Si", 0.0118, 0.9742, 0.3522], ["O", 0.7812, 0.602, 0.4595], ["O", 0.0995, 0.0772, 0.3441], ["O", 0.3271, 0.4559, 0.5295], ["O", 0.8712, 0.8877, 0.6513], ["O", 0.5791, 0.6833, 0.4966], ["O", 0.6334, 0.0689, 0.8961], ["O", 0.2544, 0.3401, 0.8059], ["O", 0.0711, 0.8762, 0.2779], ["Si", 0.6369, 0.3768, 0.5115], ["Ge", 0.7505, 0.4409, 0.1611], ["O", 0.6596, 0.8215, 0.8173], ["O", 0.8342, 0.9431, 0.0205], ["O", 0.3517, 0.8462, 0.1663], ["O", 0.986, 0.9448, 0.4811], ["O", 0.7965, 0.1898, 0.7615], ["Si", 0.8104, 0.4961, 0.3828], ["O", 0.6094, 0.4741, 0.1709], ["Ge", 0.9997, 0.3737, 0.5234], ["Ge", 0.9057, 0.2881, 0.7599], ["O", 0.2597, 0.1438, 0.8495], ["Ge", 0.732, 0.7029, 0.8719], ["O", 0.3043, 0.9091, 0.7842], ["Ge", 0.8739, 0.7448, 0.6817], ["O", 0.6959, 0.1684, 0.3649], ["O", 0.2884, 0.5277, 0.9629], ["O", 0.701, 0.4134, 0.396], ["O", 0.5118, 0.3266, 0.4939], ["Si", 0.7544, 0.4404, 0.9045], ["O", 0.8858, 0.7575, 0.3441], ["O", 0.048, 0.2505, 0.4652], ["Si", 0.6991, 0.1477, 0.4979], ["O", 0.6401, 0.4901, 0.588], ["O", 0.4671, 0.8714, 0.4654], ["O", 0.9071, 0.3423, 0.6269], ["O", 0.9886, 0.0896, 0.1327], ["Si", 0.3836, 0.9704, 0.4258], ["O", 0.2014, 0.1991, 0.6475], ["O", 0.9668, 0.0996, 0.6366], ["Ge", 0.1037, 0.0942, 0.6835], ["O", 0.2651, 0.9227, 0.3744], ["O", 0.4202, 0.031, 0.3055], ["Ge", 0.4739, 0.0803, 0.6282], ["O", 0.4675, 0.8855, 0.9257], ["O", 0.9855, 0.6604, 0.6369], ["O", 0.6971, 0.5579, 0.8595], ["Si", 0.179, 0.9154, 0.7361], ["O", 0.9316, 0.7695, 0.1124], ["O", 0.2319, 0.51, 0.1737], ["Si", 0.6828, 0.6154, 0.5508], ["O", 0.7066, 0.2702, 0.5577]]}, "structure_after_r2scan": {"lattice_angstrom": [[11.661, -0.119, -0.129], [-0.119, 11.555, -0.017], [-0.129, -0.017, 12.654]], "sites_fractional": [["O", 0.6692, 0.3304, 0.9014], ["Ge", 0.1778, 0.2526, 0.8918], ["O", 0.728, 0.0922, 0.1654], ["O", 0.274, 0.2562, 0.4095], ["Ge", 0.7238, 0.1892, 0.8856], ["O", 0.829, 0.1875, 0.9861], ["O", 0.0469, 0.2399, 0.817], ["O", 0.7244, 0.8412, 0.1811], ["Si", 0.186, 0.5868, 0.2837], ["O", 0.0627, 0.6294, 0.2436], ["O", 0.1521, 0.2574, 0.0247], ["Ge", 0.383, 0.3616, 0.4293], ["O", 0.1848, 0.962, 0.6197], ["Si", 0.3842, 0.7334, 0.2243], ["O", 0.8062, 0.0509, 0.5137], ["O", 0.6711, 0.8631, 0.3952], ["Ge", 0.3045, 0.9815, 0.2429], ["Si", 0.3114, 0.2273, 0.7505], ["O", 0.5133, 0.9757, 0.7123], ["Si", 0.8047, 0.8239, 0.0792], ["O", 0.3699, 0.0652, 0.5311], ["O", 0.235, 0.0716, 0.1525], ["O", 0.1702, 0.5249, 0.397], ["O", 0.8708, 0.7296, 0.8167], ["O", 0.9185, 0.4549, 0.4403], ["Si", 0.3612, 0.8035, 0.8735], ["O", 0.4022, 0.4021, 0.1013], ["O", 0.1126, 0.7795, 0.7324], ["Si", 0.1136, 0.6493, 0.6883], ["O", 0.4372, 0.207, 0.7023], ["O", 0.4297, 0.4274, 0.3136], ["Si", 0.55, 0.7915, 0.4104], ["O", 0.2028, 0.6353, 0.5911], ["O", 0.388, 0.6697, 0.8315], ["O", 0.7813, 0.3015, 0.2076], ["O", 0.7406, 0.6794, 0.6414], ["O", 0.5937, 0.0853, 0.5415], ["Ge", 0.8473, 0.0835, 0.0832], ["Si", 0.2117, 0.5188, 0.5201], ["O", 0.8774, 0.9869, 0.3017], ["O", 0.1231, 0.2802, 0.2335], ["Si", 0.3222, 0.5156, 0.1029], ["Si", 0.9169, 0.9881, 0.5624], ["O", 0.2514, 0.7605, 0.9459], ["Ge", 0.9862, 0.753, 0.2375], ["Ge", 0.5727, 0.9404, 0.8348], ["O", 0.5599, 0.2429, 0.2101], ["O", 0.3941, 0.6363, 0.1307], ["O", 0.7325, 0.7385, 0.0021], ["O", 0.7999, 0.4667, 0.0347], ["O", 0.8746, 0.4144, 0.8489], ["Ge", 0.5039, 0.3815, 0.2021], ["O", 0.8295, 0.5276, 0.2574], ["O", 0.2802, 0.6897, 0.2993], ["Si", 0.6896, 0.1989, 0.2395], ["Ge", 0.1224, 0.1708, 0.1362], ["O", 0.1532, 0.5733, 0.7917], ["O", 0.5002, 0.7421, 0.2976], ["O", 0.1084, 0.999, 0.7949], ["Ge", 0.1328, 0.2288, 0.3633], ["Ge", 0.2565, 0.6177, 0.8869], ["O", 0.1223, 0.432, 0.5773], ["Ge", 0.7814, 0.8657, 0.307], ["Si", 0.0114, 0.9735, 0.3458], ["O", 0.7662, 0.614, 0.4466], ["O", 0.094, 0.0856, 0.3326], ["O", 0.3395, 0.4665, 0.5194], ["O", 0.8874, 0.8768, 0.635], ["O", 0.568, 0.6894, 0.4965], ["O", 0.6295, 0.0699, 0.8914], ["O", 0.2712, 0.3466, 0.8133], ["O", 0.0697, 0.8757, 0.2717], ["Si", 0.6376, 0.371, 0.4987], ["Ge", 0.7566, 0.4424, 0.1624], ["O", 0.6574, 0.8212, 0.8064], ["O", 0.8317, 0.9477, 0.024], ["O", 0.3508, 0.859, 0.175], ["O", 0.9973, 0.9422, 0.4692], ["O", 0.8055, 0.191, 0.7709], ["Si", 0.8056, 0.5025, 0.3813], ["O", 0.6129, 0.4792, 0.1698], ["Ge", 0.9934, 0.3726, 0.5311], ["Ge", 0.9161, 0.2976, 0.7716], ["O", 0.2757, 0.1433, 0.8514], ["Ge", 0.7336, 0.7089, 0.8684], ["O", 0.3106, 0.8814, 0.7784], ["Ge", 0.8765, 0.7343, 0.679], ["O", 0.6941, 0.1567, 0.3613], ["O", 0.2594, 0.5171, 0.987], ["O", 0.6937, 0.4128, 0.3871], ["O", 0.5105, 0.3107, 0.485], ["Si", 0.7578, 0.4439, 0.9121], ["O", 0.8789, 0.7544, 0.332], ["O", 0.0284, 0.2525, 0.4556], ["Si", 0.7056, 0.1396, 0.4883], ["O", 0.6369, 0.4859, 0.5726], ["O", 0.4613, 0.8787, 0.4616], ["O", 0.917, 0.3483, 0.6432], ["O", 0.9899, 0.0985, 0.1271], ["Si", 0.3816, 0.9854, 0.4269], ["O", 0.2125, 0.2008, 0.6578], ["O", 0.9803, 0.0955, 0.6264], ["Ge", 0.118, 0.0847, 0.6773], ["O", 0.26, 0.9378, 0.3728], ["O", 0.4245, 0.0478, 0.3151], ["Ge", 0.4792, 0.0861, 0.6254], ["O", 0.4701, 0.8787, 0.9199], ["O", 0.9811, 0.633, 0.6441], ["O", 0.6981, 0.5597, 0.8636], ["Si", 0.1824, 0.8994, 0.7352], ["O", 0.9259, 0.7648, 0.1117], ["O", 0.2269, 0.4998, 0.193], ["Si", 0.6761, 0.6182, 0.5417], ["O", 0.7202, 0.2688, 0.5405]]}, "run_times": ["r²SCAN and HSE06 on the channel's crystal in our DFT code (8 atoms): 26 s on 16 vCPUs (Intel Xeon).", "melt, quench and vibrations of the glass with PET-MAD, 6 runs (114 atoms): 1,034 to 2,218 s each on 4 vCPUs (AMD EPYC, Intel Xeon).", "r²SCAN relaxation of the glass in our DFT code, 6 runs (114 atoms): 96 to 491 s each on 16 vCPUs (AMD EPYC).", "levels of the glass in our DFT code, once with HSE06 and twice with dielectric-dependent PBE0, 6 runs (114 atoms): 272 to 315 s each on 16 vCPUs (AMD EPYC).", "melt and quench of the insulator on the channel with PET-MAD, 10 runs (230 atoms): 519 to 1,600 s each on 16 vCPUs (AMD EPYC, Intel Xeon).", "r²SCAN relaxation of the stack in our DFT code, 10 runs (230 atoms): 78 to 550 s each on 16 vCPUs (AMD EPYC, Intel Xeon)."]}